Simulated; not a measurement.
{"formula": "KLuW2O8", "space_group": "C2/c", "property": "the electronic and static permittivities, Born charges and optical vibrations at Γ", "method": {"name": "the dielectric response, starting from the crystal as relaxed in revPBE+D3", "program": "our DFT code", "run_in": "revPBE+D3", "as_run": ["Our DFT code calculated the response to a field and the vibrations at Γ by perturbation theory in revPBE+D3, for the relaxed crystal. The k-mesh may be coarse for the vibrations. It wasn't refined further, since a small error in their forces would change the static permittivity by under 4%."], "by_quantity": ["birefringence: revPBE+D3, of the electrons alone, at long wavelengths; in size", "refractive index: revPBE+D3, of the electrons alone, at long wavelengths"], "in_general": "Perturbation theory gives the electronic permittivity and, except in most magnets, the Born charges. Where it can't take the ground state's functional, another stands in. Harmonic vibrations give the ions' part. Against measurements, r²SCAN's electronic permittivity was typically 5% off (HSE06's 2%), at worst 31% high or 66% low, and the top frequency 3%. Across 120 crystals, r²SCAN's static permittivity was typically 4% off below 20, and 21% above. Our DFT code gives the electrons' response and force constants. A repeat uses VASP. Our own scripts take slopes where runs give only forces or Berry phases, impose symmetry and sum rules, find the modes, and apply Gonze and Lee's formulas."}, "notes": ["Our DFT code calculated the response to a field and the vibrations at Γ by perturbation theory in revPBE+D3, for the relaxed crystal. The k-mesh may be coarse for the vibrations. It wasn't refined further, since a small error in their forces would change the static permittivity by under 4%."], "values": {"electronic_permittivity": 4.34, "static_permittivity": 13.5, "refractive_index": 2.083, "birefringence": 0.094, "lowest_optical_vibration_at_Γ_in_cm⁻¹": 59, "highest_vibration_at_Γ_without_the_longitudinal_shift_in_cm⁻¹": 913, "highest_vibration_at_Γ_with_the_longitudinal_shift_in_cm⁻¹": 916}, "structure": {"cell": {"a": 10.712, "b": 10.276, "c": 7.552, "beta": 130.91}, "sites": [["K", "4e", 0, 0.1998, 0.25], ["Lu", "4e", 0, 0.7734, 0.25], ["W", "8f", 0.1973, 0.4991, 0.2356], ["O", "8f", 0.0216, 0.39, 0.9662], ["O", "8f", 0.1264, 0.085, 0.69], ["O", "8f", 0.1917, 0.4225, 0.4441], ["O", "8f", 0.2195, 0.1574, 0.1205]], "relaxed_in": "revPBE+D3", "starting_structure": "a measured one from the Crystallography Open Database"}, "notes_on_the_results": {"notes": ["Electronic permittivity ε∞, with the ions held: 4.13 along b, and from 4.36 to 4.52 in the plane of a and c, with a mean of 4.34. Well below the gap and above the vibrations, the mean gives a refractive index of 2.083, and the birefringence is 0.094.", "Born charges in e, as means over directions, with their range over an element's sites: K +1.27, Lu +4.72, W +5.65, O −2.39 to −2.00.", "Static permittivity, with the ions free and the cell held: 12.2 along b, and from 12.6 to 15.8 in the plane of a and c, with a mean of 13.5. Of the 9.21 that the ions add to the mean, 1.30 comes from the vibration at 257 cm⁻¹ (kinetic energy 86% O and 13% W), 1.13 from that at 152 cm⁻¹ (54% K, 20% W, 13% Lu and 13% O) and 0.80 from that at 140 cm⁻¹ (70% K, 13% W and 10% Lu). The lowest vibration that adds 0.1 or more is at 98 cm⁻¹ (50% W, 39% Lu and 10% O), and adds 0.24. The polar vibrations' mean frequency, weighted by what each adds and taken over inverse squares, is 175 cm⁻¹.", "Optical vibrations at Γ, without the longitudinal shift, run from 59 to 913 cm⁻¹, and number 69. The lowest one's kinetic energy is 56% Lu and 35% W, and the highest one's 97% O. With the field that a long polar wave brings, the highest frequency in any direction is 916 cm⁻¹."]}, "run_times": {"this_calculation": ["Our DFT code, revPBE+D3 DFPT Γ-point phonons, permittivity and Born charges with their ground state (24 atoms, 3×3×3 k-mesh, further k-points of its own for the field's response): 29 s on 16 vCPUs (AMD EPYC)."]}}